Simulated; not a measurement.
{"material": "amorphous Ta₆₃Ge₂₁Si₉W₇ oxide", "family": "optical oxide films and glasses", "design": {"base": "Ta", "second": "W", "second_percent": 7, "third": "Ge", "third_percent": 21, "fourth": "Si", "fourth_percent": 9}, "nominal_atomic_percent": {"Ge": 6.2, "O": 70.46, "Si": 2.66, "Ta": 18.61, "W": 2.07}, "method": "One cell of this glass, which learned potentials quenched from the melt and DFT then relaxed. One cell's values scatter about the glass's. Springs kept the hot anions from pairing. So fast a quench leaves more disorder than a real glass has, and the composition may really crystallise or unmix. VASP then calculated the cells in r²SCAN+rVV10 at one k-point, without spin. A cell counts as relaxed if no force is over 0.15 eV/Å. A learned potential proposes how the ions follow a strain or a field, and directions in which it slides are pinned. That can leave one cell's modulus a fifth too high. The moduli are Voigt's averages, an upper bound. Neighbours are counted within 1.32 times the cation's usual distance to its three nearest anions, and their means are over the cations. The mean bond length averages each kind of bond's median. The formation energy is from the elements' crystals and molecules, whose runs had their own cutoff and k-meshes, with no correction. The electrons' responses are plain r²SCAN's. The spectrum is of independent electrons on a finer mesh, with the empty bands raised by HSE06's shift. Tauc's line is fitted where α is 30,000 to 200,000 per cm, and no gap is given where it ends well below the cells' lowest transitions. The index is at 633 nm, from ε∞ in a finite field, with that spectrum's dispersion.", "check_against_measurements": {"summary": "Against measurements on dense films and bulk glasses of oxides and oxynitrides, this method's mean error, and its root-mean-square error in a change, were: density 1% low and 5% (45 cases); Young's modulus 18% low and 21% (29 cases); index 1% high and 3% (34 cases); dielectric constant κ 3% low and 37% (76 cases); Tauc gap 13% low and 23% (31 cases, and 1 with no value). Over amorphous materials of all sorts, they were 1% high and 2% for 50 bond lengths, and 1% high and 13% for 53 coordination numbers. No formation energy or thermal conductivity was compared.", "properties": {"density": {"bar": "met", "least_change_taken_as_resolved": "12%"}, "Young's modulus": {"bar": "missed, with an error in a change of 21% (23% among films), against a bar of 11% and 64% for predicting no change", "least_change_taken_as_resolved": "26%"}, "refractive index": {"bar": "missed, with an error in a change of 4.1% among films, against a bar of 3.5% and 19% for predicting no change", "least_change_taken_as_resolved": "7%"}, "dielectric constant κ": {"bar": "missed, with an error in a change of 37% (45% among films), against a bar of 15% and 90% for predicting no change", "least_change_taken_as_resolved": "57%"}, "Tauc gap": {"bar": "missed, with an error in a change of 23%, against a bar of 9% and 39% for predicting no change", "least_change_taken_as_resolved": "26%"}, "mean bond length": {"bar": "missed, with an error in a change of 2.7% among films, against a bar of 2% and 22% for predicting no change", "least_change_taken_as_resolved": "4%"}, "mean coordination number": {"bar": "missed, with an error in a change of 13% (15% among films), against a bar of 10% and 69% for predicting no change", "least_change_taken_as_resolved": "17%"}}}, "atoms_in_the_cell": {"Ge": 6, "O": 69, "Si": 3, "Ta": 18, "W": 2}, "density_g_per_cm3": 6.637, "youngs_modulus_gpa": 97.591, "mean_coordination": 5.414, "mean_bond_length_angstrom": 1.898, "formation_energy_ev_per_atom": -2.72, "static_dielectric_constant": 17.009, "refractive_index": 2.019, "tauc_gap_ev": 4.551, "bulk_modulus_gpa": 69.684, "shear_modulus_gpa": 38.525, "electronic_dielectric_constant": 3.914, "hse06_gap_between_levels_at_gamma_ev": 4.215, "failures": [], "structure_from_the_learned_potential": {"cubic_cell_side_angstrom": 11.076, "positions_angstrom": {"Ge": [[4.517, 1.347, 10.68], [3.947, 2.689, 3.977], [6.565, 1.972, 5.137], [5.168, 0.214, 2.548], [1.743, 1.548, 5.767], [2.157, 4.694, 9.421]], "O": [[9.953, 11.03, 6.411], [7.521, 0.778, 6.07], [4.948, 2.565, 5.451], [3.818, 1.115, 3.208], [4.044, 9.474, 9.895], [6.519, 9.325, 0.067], [9.332, 1.991, 4.469], [1.879, 7.361, 9.831], [1.182, 6.285, 2.692], [2.18, 8.539, 3.881], [7.456, 5.671, 7.904], [4.28, 0.107, 0.832], [0.11, 3.56, 3.011], [9.849, 4.613, 6.899], [3.829, 6.363, 4.874], [5.746, 4.754, 9.844], [3.349, 5.439, 10.481], [8.77, 0.836, 10.459], [9.628, 3.909, 9.986], [5.332, 9.535, 2.485], [5.661, 6.894, 3.075], [8.049, 9.214, 6.695], [7.94, 7.886, 1.827], [9.63, 8.936, 10.412], [1.696, 0.026, 4.95], [9.61, 7.087, 6.29], [4.271, 2.954, 0.148], [10.577, 9.263, 4.599], [2.142, 10.595, 1.888], [6.541, 4.032, 1.316], [8.675, 10.334, 1.657], [0.937, 4.902, 10.721], [3.415, 5.798, 1.722], [9.221, 2.081, 8.046], [0.036, 7.141, 0.336], [5.677, 6.567, 0.426], [0.559, 1.556, 9.06], [1.554, 5.164, 7.864], [0.173, 2.208, 6.252], [2.398, 2.858, 4.8], [9.81, 5.135, 1.456], [10.973, 8.969, 7.874], [5.608, 8.369, 5.212], [8.986, 4.889, 4.386], [7.615, 3.24, 6.162], [6.011, 0.264, 4.276], [6.24, 1.33, 1.634], [2.517, 1.153, 7.307], [6.863, 2.884, 3.681], [5.925, 7.728, 8.953], [11.013, 9.179, 2.174], [10.986, 0.562, 3.081], [10.88, 2.026, 0.563], [1.344, 7.343, 6.188], [8.558, 2.466, 1.763], [5.535, 10.114, 7.178], [2.819, 8.249, 0.965], [8.242, 6.321, 10.441], [1.12, 9.904, 10.329], [2.728, 3.123, 9.014], [0.538, 5.454, 4.978], [7.994, 9.46, 4.202], [4.366, 3.803, 2.713], [2.892, 0.812, 9.996], [5.619, 0.684, 9.543], [10.557, 6.53, 8.876], [6.5, 5.893, 5.387], [9.724, 7.113, 3.358], [7.595, 10.07, 9.045]], "Si": [[5.4, 6.848, 4.662], [7.011, 2.698, 2.102], [2.144, 1.642, 8.79]], "Ta": [[10.032, 5.611, 10.759], [2.025, 6.825, 4.508], [8.104, 5.02, 6.038], [6.664, 9.912, 5.54], [0.067, 5.964, 6.981], [10.008, 2.082, 9.844], [8.305, 10.114, 10.874], [5.751, 9.838, 9.005], [10.295, 2.099, 2.356], [2.777, 9.971, 0.146], [10.494, 5.412, 3.291], [2.05, 6.553, 0.643], [1.119, 10.139, 3.363], [9.864, 8.991, 6.337], [6.139, 8.016, 1.589], [4.754, 4.647, 0.909], [9.28, 8.915, 2.892], [0.256, 8.31, 9.655]], "W": [[6.704, 6.177, 9.451], [9.47, 1.637, 6.228]]}}, "structure_relaxed_by_dft": {"cubic_cell_side_angstrom": 10.951, "positions_angstrom": {"Ge": [[4.555, 1.437, 10.812], [4.106, 2.647, 4.123], [6.874, 1.928, 4.889], [5.171, 0.174, 2.51], [1.781, 1.468, 5.761], [2.132, 4.724, 9.343]], "O": [[9.822, 10.721, 6.564], [7.451, 0.659, 6.149], [5.219, 2.391, 5.462], [3.901, 1.146, 3.221], [3.853, 9.467, 9.714], [6.234, 9.278, 0.026], [8.78, 1.71, 4.342], [1.81, 7.23, 9.657], [1.015, 6.199, 2.497], [2.344, 8.356, 3.652], [7.51, 5.724, 7.817], [4.235, 0.021, 0.882], [10.833, 3.368, 3.115], [9.986, 4.578, 6.779], [3.963, 6.162, 4.718], [5.418, 4.841, 9.276], [3.227, 5.394, 10.603], [8.653, 0.715, 10.383], [9.319, 3.774, 9.957], [5.268, 9.334, 2.507], [5.914, 6.687, 2.983], [7.793, 8.934, 6.762], [7.941, 8.175, 1.478], [9.455, 8.845, 10.137], [1.947, 10.903, 4.936], [9.391, 6.872, 6.019], [4.082, 3.045, 0.309], [10.692, 9.007, 4.519], [2.018, 10.673, 1.83], [6.367, 4.124, 1.162], [8.693, 10.482, 1.735], [0.841, 4.822, 10.571], [3.325, 6.061, 1.962], [9.201, 1.921, 8.054], [10.873, 7.102, 0.239], [5.51, 6.52, 0.34], [0.565, 1.817, 9.115], [1.638, 5.286, 7.776], [0.077, 2.0, 5.939], [2.545, 2.821, 4.958], [9.672, 5.038, 1.396], [10.904, 8.383, 7.483], [5.659, 8.218, 5.05], [8.796, 4.776, 4.281], [7.808, 3.104, 6.141], [6.258, 0.22, 4.045], [6.064, 1.422, 1.365], [2.384, 1.079, 7.367], [6.599, 2.941, 3.451], [5.745, 7.755, 8.739], [0.061, 9.04, 2.083], [10.849, 0.417, 3.365], [10.766, 1.78, 0.824], [1.634, 7.17, 5.923], [8.426, 2.505, 1.6], [5.346, 10.083, 7.033], [2.593, 8.288, 0.879], [7.991, 6.225, 10.378], [1.005, 9.854, 9.973], [2.807, 3.214, 8.841], [0.557, 5.446, 4.79], [8.279, 9.359, 4.451], [4.186, 3.905, 2.874], [2.827, 0.97, 10.074], [5.451, 0.802, 9.466], [10.334, 6.36, 8.755], [6.541, 5.737, 5.389], [9.43, 7.046, 3.171], [7.428, 10.032, 9.02]], "Si": [[5.514, 6.659, 4.57], [6.889, 2.782, 1.89], [2.144, 1.75, 8.81]], "Ta": [[9.779, 5.533, 10.544], [2.179, 6.599, 4.203], [8.21, 4.983, 6.078], [6.565, 9.789, 5.578], [0.214, 6.102, 6.823], [9.932, 2.016, 10.108], [8.124, 9.884, 10.864], [5.576, 9.861, 8.908], [9.94, 1.855, 2.622], [2.589, 10.016, 0.069], [10.245, 5.31, 3.207], [1.895, 6.56, 0.678], [1.27, 9.979, 3.381], [9.565, 8.805, 6.066], [6.082, 7.917, 1.514], [4.532, 4.709, 1.153], [9.325, 8.909, 2.829], [0.198, 8.173, 9.423]], "W": [[6.489, 6.189, 9.245], [9.295, 1.482, 6.359]]}}, "run_times": ["melt and quench on the learned potential PET-MAD-S 1.6 (with VASP's single points, to correct its pressure), 6 runs (98 to 102 atoms): 7,966 to 12,409 s each on 4 vCPUs (AMD EPYC).", "r²SCAN+rVV10 relaxation in VASP, 6 runs (98 to 102 atoms): 1,516 to 6,147 s each on 16 vCPUs (AMD EPYC).", "r²SCAN response to a field in VASP, 4 runs (98 to 102 atoms): 1,502 to 3,665 s each on 16 vCPUs (AMD EPYC, Intel Xeon).", "r²SCAN+rVV10 force constants in VASP, 4 runs (98 to 102 atoms): 951 to 1,950 s each on 16 vCPUs (AMD EPYC).", "r²SCAN+rVV10 elastic constants in VASP, 6 runs (98 to 102 atoms): 2,055 to 3,442 s each on 16 vCPUs (AMD EPYC).", "HSE06 levels in VASP, 4 runs (98 to 102 atoms): 296 to 512 s each on 16 vCPUs (AMD EPYC).", "r²SCAN optical spectrum in VASP, 4 runs (98 to 102 atoms): 635 to 1,153 s each on 16 vCPUs (AMD EPYC)."]}